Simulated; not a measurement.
{"formula": "SrSnTe2", "space_group": "P4/mmm", "property": "Seebeck coefficient against doping and temperature", "of": {"carriers": "electrons"}, "method": {"name": "Boltzmann equation at a constant relaxation time, on HSE06's bands with spin–orbit coupling, as our own script fitted them to its levels and r²SCAN's", "program": "The DFT code and BoltzTraP2 26.3.1", "known_error": "In our tests on 16 doped crystals with gaps under 1 eV in r²SCAN, it missed 66 measured coefficients by 20 μV/K in the median, and nine in ten by under 70."}, "notes": ["BoltzTraP2 interpolated the bands from 205 k-points that symmetry leaves distinct, and misses further points near the edges by about 1 meV.", "Each mass is that of one parabolic band with as many electrons and the same conductivity or Seebeck coefficient. Those are of the electrons alone, and count the undoped crystal's own among them.", "The values without an axis are for grains of all orientations side by side.", "While one sign of carrier conducts, the coefficient depends on how the relaxation time changes with energy, and not on its length. The second set of values has scattering in proportion to the density of states, which in doped crystals missed measurements by more, nearly always falling short, and sometimes had the wrong sign.", "Doping only moves the Fermi level in the static crystal's bands, which is crude at 10²¹ per cm³. Phonon drag and polarons are left out, and whether the crystal can be so doped or so heated isn't calculated.", "The remaining notes are on the crystal's structure and ground state.", "The ground state's two gaps alone don't show whether spin–orbit coupling has inverted the bands.", "Without spin–orbit coupling, a narrow gap in r²SCAN+rVV10 of a compound of Sb, Te, Hg or Tl can be too wide as well as too narrow.", "With spin–orbit coupling a gap in r²SCAN+rVV10 is usually too narrow, unless the bands are inverted, so it needn't be nearer the real one than the gap without."], "caution": "Some of these results are doubtful; see the notes after them.", "structure": {"cell": {"a": 4.605, "c": 6.525}, "sites": [["Sr", "1a", 0, 0, 0], ["Sn", "1d", 0.5, 0.5, 0.5], ["Te", "1b", 0, 0, 0.5], ["Te", "1c", 0.5, 0.5, 0]], "relaxed_in": "r²SCAN+rVV10", "starting_structure": "a calculated one from the Open Quantum Materials Database"}, "values": {"net_doping_per_cm3": [1e+18, 1e+19, 1e+20, 1e+21], "seebeck_coefficient_microvolt_per_K": {"300 K": [-266, -117, -62, null], "600 K": [-397, -226, -128, null], "900 K": [-230, -322, -194, null]}, "seebeck_coefficient_with_scattering_by_density_of_states_microvolt_per_K": {"300 K": [-191, -46, -7, null], "600 K": [-288, -116, -22, null], "900 K": [-111, -175, -51, null]}, "seebeck_coefficient_by_axis_microvolt_per_K": {"a": {"300 K": [-267, -118, -62, null], "600 K": [-398, -227, -128, null], "900 K": [-202, -321, -193, null]}, "c": {"300 K": [-264, -115, -63, null], "600 K": [-395, -224, -127, null], "900 K": [-302, -324, -197, null]}}, "conductivity_over_relaxation_time_1e18_per_ohm_m_s": {"300 K": [0.24, 2.0, 13, null], "600 K": [0.18, 1.7, 13, null], "900 K": [0.26, 1.4, 12, null]}, "conductivity_over_relaxation_time_by_axis_1e18_per_ohm_m_s": {"a": {"300 K": [0.25, 2.1, 14, null], "600 K": [0.19, 1.8, 13, null], "900 K": [0.29, 1.5, 13, null]}, "c": {"300 K": [0.22, 1.8, 11, null], "600 K": [0.17, 1.5, 11, null], "900 K": [0.21, 1.3, 11, null]}}, "undoped_seebeck_coefficient_microvolt_per_K": {"300 K": 121, "600 K": 78, "900 K": 51}, "undoped_seebeck_coefficient_with_scattering_by_density_of_states_microvolt_per_K": {"300 K": 229, "600 K": 144, "900 K": 82}, "undoped_seebeck_coefficient_by_axis_microvolt_per_K": {"a": {"300 K": 157, "600 K": 112, "900 K": 88}, "c": {"300 K": 27, "600 K": -19, "900 K": -64}}, "undoped_conductivity_over_relaxation_time_1e18_per_ohm_m_s": {"300 K": 6.2e-05, "600 K": 0.021, "900 K": 0.22}, "undoped_conductivity_over_relaxation_time_by_axis_1e18_per_ohm_m_s": {"a": {"300 K": 6.8e-05, "600 K": 0.024, "900 K": 0.25}, "c": {"300 K": 5.2e-05, "600 K": 0.017, "900 K": 0.16}}, "undoped_carriers_of_each_sign_per_cm3": {"300 K": 110000000000000.0, "600 K": 4.9e+16, "900 K": 6.8e+17}, "fermi_level_above_the_conduction_band_bottom_eV": {"300 K": [-0.01, 0.08, 0.25, null], "600 K": [-0.1, 0.04, 0.23, null], "900 K": [-0.2, -0.04, 0.19, null]}, "conductivity_mass_in_electron_masses": {"300 K": [0.12, 0.14, 0.22, null], "600 K": [0.15, 0.17, 0.22, null], "900 K": [0.19, 0.2, 0.23, null]}, "seebeck_mass_in_electron_masses": {"300 K": [0.17, 0.2, 0.46, null], "600 K": [0.24, 0.28, 0.53, null], "900 K": [0.39, 0.42, 0.66, null]}, "highest_power_factor_over_relaxation_time_1e10_W_per_m_K2_s": {"300 K": 18, "600 K": 63, "900 K": 130}, "doping_at_that_power_factor_per_cm3": {"300 K": 7e+20, "600 K": 8e+20, "900 K": 9e+20}, "seebeck_coefficient_at_that_power_factor_microvolt_per_K": {"300 K": -48, "600 K": -88, "900 K": -118}, "with_a_coefficient_of_at_least_100_microvolt_per_K": {"highest_power_factor_over_relaxation_time_1e10_W_per_m_K2_s": {"300 K": 2.9, "600 K": 45}, "doping_at_that_power_factor_per_cm3": {"300 K": 2e+19, "600 K": 4e+20}, "seebeck_coefficient_at_that_power_factor_microvolt_per_K": {"300 K": -100, "600 K": -100}}, "gap_of_these_bands_eV": 0.5}, "ground_state": {"method": "r²SCAN+rVV10", "program": "dft", "energy_above_hull_meV_per_atom": 32, "magnetic_order": "none"}, "notes_on_the_results": {"notes": ["The bands are r²SCAN's, corrected by a fit to HSE06's own levels at 52 k-points. Near the edges the fit misses a point that is left out of it by about 2 meV, on average.", "The bands have a gap of 0.50 eV, against a gap of 0.33 eV in r²SCAN with spin–orbit coupling.", "Within 0.3 eV of their bottom, the conduction bands have minima at R (2 valleys). Valleys with a barrier of under 15 meV between them count as one.", "The undoped crystal's own electrons and holes change the coefficient by 10 μV/K or more up to 10¹⁸ per cm³ at 900 K, and the second set's often at heavier doping and lower temperature too. Those values hang on the gap, and on giving electrons and holes the same relaxation time.", "The undoped values hang on the gap, and the coefficient above all on the assumption that electrons and holes have the same relaxation time. At 300 and 600 K they hold only for a perfect crystal, since a real one's defects can outnumber so few carriers.", "A null Seebeck coefficient at one doping is where the Fermi level would lie over 0.5 eV beyond the gap, which wasn't calculated.", "The highest power factor is sought among the dopings of 10¹⁷ to 10²¹ per cm³ that give the coefficient the carriers' own sign, and leave the Fermi level within 0.5 eV of the gap. At 300, 600 and 900 K it is still rising at one of those limits. At 300 and 600 K its coefficient is under 100 μV/K in size, so the carriers' own conduction of heat would leave a poor thermoelectric."]}, "run_times": {"this_property": ["r²SCAN single point, 2 runs (4 atoms): 4 s (64 k-points) and 7 s (256 k-points) on 4 vCPUs (AMD EPYC).", "r²SCAN single point with band energies, 2 runs (4 atoms, 150 k-points): 6 s (bands at 4 k-points) and 10 s (bands at 90 k-points) on 4 vCPUs (AMD EPYC).", "r²SCAN+SOC single point with band energies, 3 runs (4 atoms, 150 k-points): from 24 s (bands at 15 k-points) to 33 s (bands at 39 k-points) on 4 vCPUs (Intel Xeon), summing to 84 s.", "r²SCAN+SOC single point with band energies, 2 runs (4 atoms, 150 k-points): 12 s (bands at 90 k-points) and 15 s (bands at 105 k-points) on 16 vCPUs (Intel Xeon).", "Gaussian-process model of a hybrid's correction to the bands, 3 runs: 1 s each on 4 vCPUs (AMD EPYC), summing to 3 s.", "HSE06+SOC single point with band energies, 2 runs (4 atoms, 64 k-points, light settings): 38 s (bands at 21 k-points) and 42 s (bands at 16 k-points) on 16 vCPUs.", "BoltzTraP2, band interpolation and Boltzmann transport (4 atoms, 5 bands, 205 irreducible k-points): 9 s on 4 vCPUs (AMD EPYC).", "BoltzTraP2, band interpolation and search for valleys (4 atoms, 5 bands, 205 irreducible k-points): 7 s on 4 vCPUs (AMD EPYC).", "Together these used 37 vCPU-minutes."]}}